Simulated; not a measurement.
{"formula": "C11H11CdN3O8", "space_group": "P-1", "property": "orbital make-up of the electronic states", "method": {"name": "r²SCAN+rVV10, with Löwdin's projections of the states", "program": "our DFT code", "known_error": "In our tests on 61 crystals, our DFT code and VASP agreed within 0.05 eV on a centre and 1 point on a share nine times in ten, but another choice of orbitals often changes a share by 10 to 60% of itself, and typically moves a centre by 0.1 eV, or by 0.3 for an early metal's d and 0.7 for a metal's p."}, "notes": ["Our DFT code projects the states on free atoms' orbitals, made orthogonal by Löwdin's method, and our own script averages over energy, so counts and shares are approximate.", "A shell's centre is the mean energy of the middle 80% of its filled states, over all its element's atoms, and its marks are the means around their 10% and 90% points. Its count includes its share of the bonds, so a formally empty shell has one too.", "What a shell has below the lowest energy that is counted, as in the 2s bands of N, O and F, is left out, so its count can be short.", "In our tests against measurement (in arXiv:1505.05245 and arXiv:2007.11150), r²SCAN put the d states of Zn and Cd 1.6 to 3.2 eV too high.", "Energies are from the valence-band top, and states are counted down to −12 eV, or −17 for Cd 4d. A shell may have gaps between its marks, so its centre is a mean and needn't be a level. Weight in a distant band can pull a mark far out, and the centre too.", "The shares of the highest filled and the lowest empty state are means over any states that are degenerate with them. Those within 0.3 eV can differ, since a flatter band nearby can outweigh that state.", "The rest of the states lies in shells that aren't named, such as most elements' outer s, or in no orbital, as between the atoms. Most metals' empty p shells aren't projected on, so their neighbours' counts and shares take in part of that weight.", "The remaining notes are on the crystal's structure and ground state.", "The gap in r²SCAN+rVV10 is typically 20 to 30% too narrow, by our tests."], "values": {"filled_shells": {"Cd 4d": {"electrons_per_atom": 10.0, "centre_eV": -6.37, "lower_mark_eV": -7.1, "upper_mark_eV": -4.6}, "C 2p": {"electrons_per_atom": 2.6, "centre_eV": -5.16, "lower_mark_eV": -9.7, "upper_mark_eV": -1.1}, "O 2p": {"electrons_per_atom": 4.7, "centre_eV": -3.62, "lower_mark_eV": -7.9, "upper_mark_eV": -1.1}, "N 2p": {"electrons_per_atom": 3.0, "centre_eV": -5.57, "lower_mark_eV": -9.8, "upper_mark_eV": -1.5}, "H 1s": {"electrons_per_atom": 0.5, "centre_eV": -6.61, "lower_mark_eV": -9.6, "upper_mark_eV": -4.1}}, "shares_within_0.3_eV_of_the_valence_band_top_percent": {"C 2p": 90, "N 2p": 6, "O 2p": 3, "the rest": 1}, "shares_within_0.3_eV_of_the_conduction_band_bottom_percent": {"O 2p": 41, "C 2p": 31, "N 2p": 24, "the rest": 3}, "shares_of_the_highest_filled_state_percent": {"C 2p": 91, "N 2p": 6, "O 2p": 3, "the rest": 1}, "shares_of_the_lowest_empty_state_percent": {"O 2p": 40, "C 2p": 33, "N 2p": 23, "the rest": 3}}, "structure": {"cell": {"a": 8.944, "b": 9.408, "c": 9.417, "alpha": 115.02, "beta": 103.81, "gamma": 101.1}, "sites": [["Cd", "2i", 0.0336, 0.1915, 0.4623], ["C", "2i", 0.1176, 0.9138, 0.2826], ["C", "2i", 0.1411, 0.6769, 0.0425], ["C", "2i", 0.1487, 0.434, 0.7934], ["C", "2i", 0.1916, 0.7822, 0.215], ["C", "2i", 0.2083, 0.5524, 0.9783], ["C", "2i", 0.3153, 0.7686, 0.3255], ["C", "2i", 0.3008, 0.7562, 0.6918], ["C", "2i", 0.3287, 0.5348, 0.0881], ["C", "2i", 0.3408, 0.0186, 0.776], ["C", "2i", 0.3816, 0.6453, 0.2588], ["C", "2i", 0.4889, 0.0038, 0.8341], ["O", "2i", 0.0419, 0.4525, 0.6941], ["O", "2i", 0.0488, 0.9636, 0.1879], ["O", "2i", 0.1291, 0.9738, 0.4341], ["O", "2i", 0.1372, 0.3691, 0.3728], ["O", "2i", 0.2046, 0.3159, 0.743], ["O", "2i", 0.217, 0.1729, 0.1092], ["O", "2i", 0.4053, 0.2464, 0.4907], ["O", "2i", 0.4651, 0.5042, 0.6768], ["N", "2i", 0.2242, 0.8629, 0.6879], ["N", "2i", 0.4611, 0.8382, 0.7801], ["N", "2i", 0.5133, 0.6302, 0.3724], ["H", "2i", 0.0476, 0.6912, 0.9575], ["H", "2i", 0.0634, 0.4208, 0.3343], ["H", "2i", 0.1451, 0.1427, -0.0021], ["H", "2i", 0.1637, 0.0841, 0.1273], ["H", "2i", 0.177, 0.315, 0.2821], ["H", "2i", 0.2465, 0.6228, 0.6295], ["H", "2i", 0.3098, 0.1276, 0.7887], ["H", "2i", 0.3583, 0.8527, 0.4594], ["H", "2i", 0.381, 0.4378, 0.0411], ["H", "2i", 0.3914, 0.9054, 0.0887], ["H", "2i", 0.4495, 0.2104, 0.1964]], "relaxed_in": "r²SCAN+rVV10", "starting_structure": "a measured one from the Crystallography Open Database"}, "ground_state": {"method": "r²SCAN+rVV10", "program": "our DFT code", "energy_above_hull_meV_per_atom": 261, "magnetic_order": "none"}, "notes_on_the_results": {"notes": ["The remaining notes are on the crystal's structure and ground state.", "Its volume ends 7% smaller than in the measured structure from which it began. The calculation leaves out thermal and zero-point expansion."]}, "run_times": {"this_property": ["Our DFT code, r²SCAN+rVV10 single point with density of states (68 atoms, 36 k-points, 7×7×7 k-mesh for the density of states): 3.3 min on 16 vCPUs (AMD EPYC)."]}}